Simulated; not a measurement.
{"formula": "Rb2CuBr3", "space_group": "Pnma", "property": "lattice thermal conductivity", "of": {"temperature_K": 600}, "method": {"name": "the phonons' Boltzmann equation with three-phonon, four-phonon and isotope scattering, and wave-like tunnelling between branches, on forces from r²SCAN+rVV10", "program": "The DFT code, phono3py 4.13 and FourPhonon 1.3, with our own scripts for the force constants", "known_error": "In our tests near 300 K, some in PBEsol, crystals that were too anharmonic for this method or had imaginary modes came out at 0.3 to 4 times the measured value."}, "notes": ["The crystal is taken as perfectly ordered, and any mixing of its elements on one kind of site, as in a solid solution, would usually lower the conductivity, and greatly if their masses differ widely.", "An element's sites are numbered in the order in which the structure lists them.", "Wavevectors q are in the reciprocal axes of the conventional cell.", "The remaining notes are on the crystal's structure and ground state.", "r²SCAN+rVV10 puts Cu's and Ag's filled d levels too high, so such a compound's gap is typically 1 to 2 eV too narrow, and can close."], "caution": "Some of these results are doubtful; see the notes after them.", "values": {"conductivity_W_per_m_K": null}, "structure": {"cell": {"a": 12.979, "b": 4.334, "c": 13.535}, "sites": [["Rb", "4c", 0.0147, 0.25, 0.1749], ["Rb", "4c", 0.1745, 0.25, 0.5249], ["Cu", "4c", 0.2563, 0.25, 0.8103], ["Br", "4c", 0.1368, 0.25, 0.9502], ["Br", "4c", 0.2748, 0.25, 0.2203], ["Br", "4c", 0.4373, 0.25, 0.8625]], "relaxed_in": "r²SCAN+rVV10", "starting_structure": "a calculated one from the Materials Project"}, "ground_state": {"method": "r²SCAN+rVV10", "program": "dft", "energy_above_hull_meV_per_atom": 0, "magnetic_order": "none"}, "notes_on_the_results": {"notes": ["The conductivity isn't settled, since in displacements as large as thermal motion's at 600 K the cubic forces are 49.8% of the harmonic ones, and we trust force constants of the lattice at rest only up to 30%. The fitted force constants give no imaginary phonon.", "Its phonons' widths are on average 19.6% of their frequencies, counting none as over 100%, where we trust this perturbation theory only up to 8%. Without four-phonon scattering, whose calculated rates are unsure once they are so high, the mean width would be 8.9%. The solution itself came to 0.39 W/(m K), as a mean over directions. That and the figures below may be far off, and count as no values. In our tests, crystals that were too anharmonic mostly came out at 0.4 to 0.9 times their measured conductivities, but CuI at 4 times. The force constants were fitted to the forces in 58 randomly displaced supercells, with Born charges found by perturbation theory with r²SCAN.", "By direction, the solution came to 0.41 W/(m K) along a, 0.41 along b and 0.35 along c.", "The heat capacity is 1.30 MJ/(m³ K). In displacements as large as classical thermal motion's, the cubic forces are 50% of the harmonic ones. The strongest bonds set that figure, which says little of a loosely held atom. Over all the modes, most of which carry little heat, the phonons' widths are on average 19.6% of their frequencies, and would be 8.9% without four-phonon scattering. Four-phonon collisions make 22% of the scattering of those that carry the heat.", "Half of the heat is carried by phonons below 25 cm⁻¹, and nine tenths below 67, in a spectrum that reaches 171. Half is carried by free paths of over 4.6 nm, in modes that hold 0.95% of the heat capacity. Half is carried by phonons that are faster than 1.3 km/s, and half by those that live longer than 3.4 ps. These medians follow whichever modes still carry the heat, so more scattering can raise them.", "By frequency, 36% of the heat is carried below 20 cm⁻¹, and from there, in steps of 10 cm⁻¹, the shares are 23, 15, 8, 5, 4, 3 and 3%, with 3% above 90. By branch, counted from the lowest at each wavevector, the first 6 carry 19, 19, 21, 5, 5 and 4%, and the other 66 together 27%.", "These are the 8 modes with the largest shares of the heat on this mesh of 325 wavevectors, each with its number of equivalent wavevectors, its frequency, speed and lifetime, and their joint share: branch 3 at q = (0, 0, 1/5), ×2, 14 cm⁻¹, 2.8 km/s, 17 ps, 4.0%; branch 3 at q = (1/5, 0, 0), ×2, 15 cm⁻¹, 2.8 km/s, 11 ps, 2.8%; branch 3 at q = (1/5, 0, 1/5), ×4, 21 cm⁻¹, 2.7 km/s, 6.8 ps, 2.8%; branch 1 at q = (1/5, 1/13, 1/5), ×8, 13 cm⁻¹, 1.4 km/s, 10 ps, 2.1%; branch 3 at q = (0, 1/13, 0), ×2, 16 cm⁻¹, 2.6 km/s, 7.5 ps, 2.0%; branch 3 at q = (1/5, 1/13, 1/5), ×8, 25 cm⁻¹, 2.2 km/s, 3.7 ps, 1.9%; branch 3 at q = (1/5, 1/13, 0), ×4, 21 cm⁻¹, 2.5 km/s, 5.0 ps, 1.9%; branch 1 at q = (0, 1/13, 1/5), ×4, 10 cm⁻¹, 1.3 km/s, 19 ps, 1.9%. The modes nearest Γ also stand for the longer waves that the mesh misses, so their shares, and those of the lowest frequencies, depend on the mesh. The four-phonon rates are sampled at random, so the lifetime and share of a mode that is scattered mostly that way can be far off.", "It would be 16% higher without four-phonon scattering, the same with one isotope of each element, and the same by relaxation times, which treat every collision as resisting the flow. Tunnelling between modes gives 53% of it, or 0.21 W/(m K), which is left out of the shares of the heat above. Our own correction for the longest sound waves, which phono3py's mesh samples poorly, gives 6% of the conductivity. In grains of 100 nm, whose walls scatter every phonon, it is 0.37 W/(m K), or 95% as much. That includes 0.21 W/(m K) of tunnelling, which was calculated again with the walls' scattering added to the modes' widths. Of the heat in those grains, tunnelling aside, half is carried below 26 cm⁻¹ and nine tenths below 70, and the lowest three branches carry 56%. With tunnelling, the conductivity within such a grain is 0.39 W/(m K) along a, 0.39 along b and 0.33 along c. Tunnelling isn't calculated again for the mean values without four-phonon scattering and with one isotope of each element, but is held at 0.21 W/(m K).", "By the fitted force constants, the lowest optical mode at Γ is 27 cm⁻¹, moving the atoms mostly along b, with 52% of its kinetic energy on Br (23% on Br1 and 21% on Br3) and 42% on Rb (32% on Rb1); and the lowest mode of the waves that double the cell, at q = (1/2, 0, 0), is 18 cm⁻¹, moving the atoms mostly along b, with 49% of its kinetic energy on Br (19% on Br2 and 15% on Br1), 33% on Rb (18% on Rb2 and 15% on Rb1) and 18% on Cu. Under 40 cm⁻¹ the fit can be off by tens of cm⁻¹, and can hide a weak instability. A mode can be low because its atoms are heavy, so these shares needn't show which atom is held most loosely.", "At 600 K its phonons are strongly damped. Heat then also shifts their frequencies, which is left out, and can change the value by a third or more.", "A separate calculation of its harmonic spectrum, by frozen waves, found no imaginary mode at its own wavevectors."]}, "run_times": {"this_property": ["Drawing of randomly displaced supercells: 2 s on 4 vCPUs (AMD EPYC).", "r²SCAN+rVV10 single point, 62 runs: from 9 s (72 atoms, 1 k-point) to 45 s (120 atoms, 3 k-points) on 16 vCPUs (AMD EPYC), summing to 19 min.", "r²SCAN DFPT permittivity and Born charges with their ground state (24 atoms, 24 k-points, further k-points of its own for the field's response): 46 s on 16 vCPUs (AMD EPYC).", "phono3py and FourPhonon, phonon Boltzmann transport with three-phonon scattering and randomly sampled four-phonon processes, after a fit of force constants to given forces (24 atoms, 325 three-phonon q-points): 5.2 min on 16 vCPUs (AMD EPYC).", "Together these used 6.6 vCPU-hours."]}}